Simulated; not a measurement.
{"formula": "Ni3RhPt12", "space_group": "P4/mmm", "property": "magnetic ground state among collinear orders", "method": {"name": "r²SCAN", "program": "dft", "known_error": "On metals of V to Ni other than oxides and halides in our tests, it told rightly whether a magnet has a net moment or is an antiferromagnet in 82 of 96, made strong magnets' net moments 14% too large on average, and gave moments to 13 of 22 that have no magnetic order. Its competing phases and elements may have used any of our builds. Put on one zero, their energies agreed within 0.13 meV per atom in nine of ten, but about one magnetic run in fifty ended in another state."}, "notes": ["The moments are spins alone, and a site's is that within a sphere whose radius is about 0.4 of its atom's shortest bond.", "A label such as Ni1 counts that element's sites, in the structure's order.", "The values with spin–orbit coupling rest on a further run, with no atom moved and the spins started along c. All the others leave it out.", "Moments that are too large can reverse the polarisation's sign, as they do in iron.", "In our tests r²SCAN made most magnetic metals' net moments too large, a few by over half. A weak moment can be several times too large, and even a large one may not be real.", "The magnetic orders were compared without spin–orbit coupling, which is strong on Rh, and can change which is lowest."], "caution": "Some of these results are doubtful; see the notes after them.", "structure": {"cell": {"a": 3.867, "c": 15.478}, "sites": [["Ni", "1a", 0, 0, 0], ["Ni", "2g", 0, 0, 0.2478], ["Rh", "1b", 0, 0, 0.5], ["Pt", "1c", 0.5, 0.5, 0], ["Pt", "1d", 0.5, 0.5, 0.5], ["Pt", "2h", 0.5, 0.5, 0.2476], ["Pt", "4i", 0, 0.5, 0.1237], ["Pt", "4i", 0, 0.5, 0.3716]], "relaxed_in": "r²SCAN", "starting_structure": "a calculated one from the Alexandria database"}, "values": {"magnetic_order": "ferromagnetic", "kind_of_order_is_decided_in_this_method": true, "net_moment_μB_per_formula_unit": 7.38, "magnetisation_T": 0.37, "site_moments_μB": {"Ni1": 1.08, "Ni2": 1.02, "Rh": 0.97, "Pt1": 0.2, "Pt2": 0.34, "Pt3": 0.33, "Pt4": 0.25, "Pt5": 0.36}, "spin_polarisation_at_fermi_level_percent": -36, "with_spin_orbit": {"sizes_of_spin_moments_μB": {"Ni": 1.0, "Rh": 0.85, "Pt": {"from": 0.19, "to": 0.3}}, "net_spin_moment_μB_per_formula_unit": 6.65}, "without_it_on_the_same_k_points": {"sizes_of_spin_moments_μB": {"Ni": 1.04, "Rh": 0.94, "Pt": {"from": 0.18, "to": 0.34}}, "net_spin_moment_μB_per_formula_unit": 7.09}, "list_of_orders": [{"order": "parallel spins", "energy_meV_per_magnetic_atom": 0}, {"order": "spins opposed in none of the Ni1–Ni2 pairs at 3.84 Å, 1/4 of the Ni1–Ni1 pairs at 3.86 Å and none of the Ni2–Rh pairs at 3.91 Å", "energy_meV_per_magnetic_atom": 25}, {"order": "spins opposed in all of the Ni1–Ni2 pairs at 3.84 Å, none of the Ni1–Ni1 pairs at 3.86 Å and none of the Ni2–Rh pairs at 3.91 Å", "energy_meV_per_magnetic_atom": 32}]}, "ground_state": {"method": "r²SCAN", "program": "dft", "energy_above_hull_meV_per_atom": 13}, "notes_on_the_results": {"notes": ["By their coarse meshes of k-points, the list's energies can be several meV off.", "The polarisation is averaged over about 0.1 eV, and is negative since it favours the minority spin.", "This is the lowest state found from 16 collinear starts. The list's distances and energies, per Ni or Rh atom, are from rougher runs with fewer k-points, on the structure relaxed from parallel spins. With the two compared states relaxed and with the full k-points, the best other state of short period (spins opposed in all of the Ni1–Ni2 pairs at 3.84 Å, none of Ni1–Ni1 at 3.86 Å and none of Ni2–Rh at 3.91 Å) lies 29 meV per Ni or Rh atom higher. An order that turns over less often, as with two layers up and two down, or unevenly, as with one spin in four, lies closer to parallel spins, at +14.9 meV per Ni or Rh atom with the full k-points, but isn't counted as the best other state. The list leaves out further states, from +34 up."]}}